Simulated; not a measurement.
{"step": "SiN(CH3)2* → N(CH3)2* + Si*", "face": "Mo₅Si₃(110)", "about": "Part of a network of reactions for the thermal atomic layer deposition of Mo5Si3 on itself. The slab was cut from the crystal at rev-vdW-DF2's lattice (a = 9.661, c = 4.905 Å), and is 6.8 Å thick, with its lowest 39% of atoms held and Si outermost. In rev-vdW-DF2 it had the lowest surface energy of 18 endings of 3 low-index faces that aren't polar, each in its smallest cell, at chemical potentials midway between those of the film's equilibria with its two neighbouring solids. In rev-vdW-DF2's tests of this slab with Cl, CO and an adatom, a finer k-mesh than the energies' moved an energy of adsorption by up to 0.01 eV (0.7%), a wider cell (where the site was the same) by 0.010 eV (0.5%), and more held layers by 0.11 eV (5.8%), where the percentages are of those energies' mean size.", "method": "Plane-wave PAW DFT in our DFT code. rev-vdW-DF2 made the structures and vibrations, from starts that learned potentials proposed, and r²SCAN+rVV10, optB88-vdW and RPBE are single points on those structures. optB88-vdW is close kin to rev-vdW-DF2, so their agreement shows little, and RPBE has no dispersion, so it binds large fragments too weakly. A star marks what is adsorbed. Each fragment is alone in its cell on a clean face, where a film that grows is crowded and rough. Energies are electronic, with no zero-point energy unless they say so. The slab is Mo30Si24, with its lowest 21 atoms held, in a cell of 1.01 nm² by 25 Å, with a dipole correction. Its k-mesh is 2×2 shifted for structures and 3×3 for energies, which are extrapolated from a Gaussian smearing of 0.2 eV. Each energy had a search for lower electronic states. rev-vdW-DF2's also tested for a magnet, and the other methods have spin only where it found one. Wavenumbers are with the slab held still, so by the reduced mass the stretch of a bond to one of its atoms is too low, by up to about half where that atom is much the lighter. Reactants and products are each at their lowest found, and apart, from runs that aren't among those timed here. Atoms count as bonded within 1.22 times the sum of their covalent radii plus 0.1 Å, and hollows of different stacking aren't told apart.", "search": "The learned potential PET-MAD began 18 scans and 40 guesses with the bonds half made, and refined the lowest, which it also tried at 24 other places. Another learned potential climbed from 32 copies of the lowest tops. DFT tried 4 of the lowest paths, and a lower one may exist. Moves between sites and conformers are taken to be faster than the step. One calculator jumped between all these structures, which is the likely cause of any warning on its trajectory's energy.", "known_errors": ["Against 15 barriers of small molecules on Ru, Rh, Ir and NiAl, derived from measurements (three are those of functionals that match molecular beams, one of them RPBE), the mean absolute error was 0.41 eV (46% of the mean size) in rev-vdW-DF2, 0.50 (55%) in r²SCAN+rVV10, 0.35 (39%) in optB88-vdW and 0.16 (18%) in RPBE. On average rev-vdW-DF2 put the 7 from the gas 0.56 eV (77%) too low, the 5 splittings on the surface 0.29 eV (31%) too low and the 3 recombinations 0.28 eV (22%) too high. In rev-vdW-DF2, 29 differences between them of over 0.2 eV (0.87 on average) were 58% off, and 86% had the right sign. So rev-vdW-DF2 missed our pass mark (0.2 eV and 25%, with differences under 50% off and 85% right in sign). RPBE met it. Trends between faces are barely tested. No measured case had a halogen, a precursor or a large ligand, or was on Mo or a silicide.", "A random 162 steps were searched again on PET-MAD alone, about three times as hard and from another seed. In rev-vdW-DF2 its top was over 0.1 eV lower (about 14% of a typical barrier) in 24, and that much higher in 11. Only 10 of the lower ones were converged saddles that lead to the products, and those were at most 0.5 eV lower.", "As a test of the program alone, VASP made r²SCAN+rVV10 single points on the same structures for 1099 steps of smaller fragments without spin. Its barriers differed from our DFT code's by a mean 0.004 eV (0.6% of their mean size), and by at most 0.03."], "outcome": "The top is a saddle that was converged on DFT's forces, with a negative curvature along its mode. DFT relaxations from its two sides gave the structures before and after it. Those could stop at 0.05 eV/Å, so either may be a shelf and no true minimum.", "top_above_the_reactants_eV": {"rev-vdW-DF2": 1.08, "r²SCAN+rVV10": 1.19, "optB88-vdW": 1.08, "RPBE": 1.5, "range": "0.42 eV, 35% of their mean size (0.11 eV without RPBE)"}, "reaction_energy_eV": {"rev-vdW-DF2": 0.06, "r²SCAN+rVV10": 0.1, "optB88-vdW": 0.12, "RPBE": 0.41, "range": "0.35 eV, 203% of their mean size (0.06 eV without RPBE)", "signs": "agree"}, "rates": {"about": "By transition-state theory, at kT/h over the highest in free energy of the top and the two sides, with no tunnelling, diffusion or count of equivalent paths. Where two fragments meet, a constant is per site, and is to be multiplied by both coverages. The adsorbate's atoms vibrate harmonically on a rigid slab, with imaginary modes and those under 50 cm⁻¹ raised to that, which understates the entropy of what is loosely bound.", "°C": [200, 300, 400], "forward": {"rev-vdW-DF2_zero_point_change_to_the_top_eV": -0.03, "rev-vdW-DF2_prefactor_over_the_top_at_300_°C_per_s": "3.7e+11", "log10_rate_constant_per_s": {"rev-vdW-DF2": [0.4, 2.3, 3.7], "r²SCAN+rVV10": [-0.8, 1.4, 2.9], "optB88-vdW": [0.4, 2.3, 3.7], "RPBE": [-4.1, -1.3, 0.6], "range": [4.5, 3.6, 3.1], "range_without_RPBE": [1.2, 0.9, 0.8]}}, "backward": {"rev-vdW-DF2_zero_point_change_to_the_top_eV": -0.01, "rev-vdW-DF2_prefactor_over_the_top_at_300_°C_per_s": "4.5e+12", "log10_rate_constant_per_s": {"rev-vdW-DF2": [1.9, 3.8, 5.1], "r²SCAN+rVV10": [1.2, 3.2, 4.6], "optB88-vdW": [2.6, 4.4, 5.6], "RPBE": [1.2, 3.2, 4.6], "range": [1.4, 1.2, 1.0], "range_without_RPBE": [1.4, 1.2, 1.0]}}}, "in_rev-vdW-DF2": {"apart": {"SiN(CH3)2*": "Si to 2 Mo and 1 Si", "N(CH3)2*": "N to 2 Mo", "Si*": "Si to 3 Mo and 3 Si"}, "along_the_path": {"before": {"eV_against_the_top_on_the_structures_mesh": -0.5, "parting_N5–Si10_Å": 1.88, "bonded": "N to 1 Mo; Si to 1 Mo and 2 Si"}, "top": {"eV_against_the_top_on_the_structures_mesh": 0.0, "parting_N5–Si10_Å": 2.24, "bonded": "N to 2 Mo; Si to 1 Mo and 2 Si"}, "after": {"eV_against_the_top_on_the_structures_mesh": -0.41, "parting_N5–Si10_Å": 3.05, "bonded": "N to 2 Mo; Si to 1 Mo and 2 Si"}}, "at_the_top": {"bonds_to_the_slab_Å": {"N5–Mo(s)": [2.3, 2.54], "Si10–Si(s)": [2.37, 2.37], "Si10–Mo(s)": [2.84]}, "own_bonds_Å": {"C1–N5": 1.5, "N5–C6": 1.5, "N5–Si10": 2.24}, "bader_charge_e": -0.09, "bader_charges_e": {"C1": 0.27, "N5": -1.14, "C6": 0.27, "Si10": 0.43}, "work_function_eV": {"clean": 4.92, "with_it": 4.37}, "d_band_centre_of_the_bonded_atoms_when_clean_eV": -0.32, "largest_move_of_a_slab_atom_Å": 0.15, "wavenumbers_cm-1": "258i 90 132 174 212 229 255 274 292 314 343 482 855 974 1057 1088 1097 1172 1375 1397 1410 1422 1428 1435 2902 2902 2963 2965 2996 2999", "structure_Å": "C1 0.00 0.00 1.95; H2 0.21 0.34 2.98; H3 -0.70 -0.85 1.99; H4 0.94 -0.34 1.50; N5 -0.60 1.11 1.15; C6 -1.76 1.63 1.95; H7 -1.44 1.86 2.98; H8 -2.56 0.87 2.00; H9 -2.17 2.54 1.50; Si10 0.87 2.70 1.73; Mo(s) 0.12 1.89 -0.89; Mo(s) -1.63 0.01 -0.89; Si(s) 0.65 4.36 0.06; Si(s) 2.54 2.61 0.06"}}, "run_times": ["a search for a fragment's poses with the learned potential PET-MAD (64 atoms): 366 s on 16 vCPUs (AMD EPYC).", "a search for a step's saddles with the learned potential PET-MAD (64 atoms): 1,579 s on 16 vCPUs (Intel Xeon).", "rev-vdW-DF2 search for a saddle and its ends in our DFT code, with the learned potential PET-MAD choosing the steps, 2 runs (64 atoms): 409 to 987 s each on 16 vCPUs (Intel Xeon).", "rev-vdW-DF2 relaxation of a slab in our DFT code (54 atoms): 20 s on 16 vCPUs (AMD EPYC).", "rev-vdW-DF2 single point on a slab in our DFT code, with a search for lower electronic states, 3 runs (54 to 64 atoms): 17 to 331 s each on 16 vCPUs (AMD EPYC, Intel Xeon).", "r²SCAN+rVV10 single point on a slab in our DFT code, with a search for lower electronic states, 2 runs (54 to 64 atoms): 51 to 179 s each on 16 vCPUs (AMD EPYC, Intel Xeon).", "optB88-vdW single point on a slab in our DFT code, with a search for lower electronic states, 2 runs (54 to 64 atoms): 41 to 44 s each on 16 vCPUs (AMD EPYC, Intel Xeon).", "RPBE single point on a slab in our DFT code, with a search for lower electronic states, 2 runs (54 to 64 atoms): 37 to 41 s each on 16 vCPUs (AMD EPYC, Intel Xeon).", "searches for saddles and their ends with a learned potential, and not DFT (64 atoms): 26 s on one shared H100.", "rev-vdW-DF2 force constants of an adsorbate by finite differences in our DFT code, 2 runs (64 atoms): 438 to 1,038 s each on 16 vCPUs (AMD EPYC, Intel Xeon)."]}